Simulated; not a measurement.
{"formula": "KSnCl2F", "space_group": "P2_1/m", "property": "spin–orbit splittings at the band edges", "method": {"name": "r²SCAN with spin–orbit coupling", "program": "dft", "known_error": "In our tests on 11 semiconductors with no atom heavier than tellurium, r²SCAN's split-off energies were typically 5% under the measured ones (in Carrier and Wei, arXiv:cond-mat/0403409), while its gaps are usually too narrow, and its spin splittings have had only one test against measurement (Sakano et al., arXiv:1205.3005)."}, "notes": ["The bands, and so the gap, were made self-consistent with spin–orbit coupling, with no atom moved.", "The crystal has an inversion, which with time reversal keeps every level twofold, so no band's spins are split.", "Coordinates of k are in the reciprocal axes of the conventional cell.", "The remaining notes are on the crystal's structure and ground state.", "The gap of a halide in r²SCAN+rVV10 is typically 25 to 35% too narrow, by our tests."], "values": {"r²SCAN_gap_without_the_coupling_eV": 3.47, "r²SCAN_gap_with_the_coupling_eV": 3.44, "valence_top_at": "near k = (0.5, 0.21, −0.5)", "conduction_bottom_at": "zone-boundary point k = (0.5, 0, −0.5)", "valence_spin_splitting_meV": 0, "valence_spin_splitting_coefficient_α_eV_Å": 0, "conduction_spin_splitting_meV": 0, "conduction_spin_splitting_coefficient_α_eV_Å": 0}, "structure": {"cell": {"a": 7.565, "b": 4.087, "c": 8.15, "beta": 107.07}, "sites": [["K", "2e", 0.1691, 0.25, 0.3736], ["Sn", "2e", 0.6425, 0.25, 0.1691], ["Cl", "2e", 0.1233, 0.25, 0.8745], ["Cl", "2e", 0.5326, 0.25, 0.6935], ["F", "2e", 0.8231, 0.25, 0.4114]], "relaxed_in": "r²SCAN+rVV10", "starting_structure": "a calculated one from the Alexandria database"}, "ground_state": {"method": "r²SCAN+rVV10", "program": "dft", "energy_above_hull_meV_per_atom": 0, "magnetic_order": "none"}, "notes_on_the_results": {"notes": ["Without the coupling, neither edge is a threefold level that lies clear of the other bands, so no split-off energy is given."]}, "run_times": {"this_property": ["r²SCAN single point, 2 runs (10 atoms): 10 s (36 k-points) and 37 s (168 k-points) on 4 vCPUs (Intel Xeon).", "r²SCAN single point with band energies (10 atoms, 36 k-points, bands at 100 k-points): 11 s on 16 vCPUs (Intel Xeon).", "r²SCAN single point with band energies, 2 runs (10 atoms, 36 k-points): 11 s (bands at 25 k-points) and 14 s (bands at 36 k-points) on 4 vCPUs (Intel Xeon).", "r²SCAN+SOC single point with band energies (10 atoms, 36 k-points, with a search for the band edges over many further k-points): 12 s on 16 vCPUs (Intel Xeon).", "Together these used 11 vCPU-minutes."]}}